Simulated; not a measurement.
{"material": "amorphous La₃₃Ta₂₉Ti₂₀Ge₁₈ oxide", "nominal_atomic_percent": {"Ge": 6.04, "La": 11.07, "O": 66.44, "Ta": 9.73, "Ti": 6.71}, "how_its_cells_were_made": "The learned potential PET-MAD-S 1.6 cooled 6 melts of about 99 atoms (starting temperature 3900 to 4300 K) at 85 to 96 K/ps, with its pressure corrected to DFT's, to 45% of their starting temperature, and then to 300 K in a few ps. VASP, in r²SCAN+rVV10 without spin, then relaxed each glass's atoms and volume at 0 K. Springs kept the hot anions from pairing. So fast a quench leaves more disorder than a real glass has, and the composition may really crystallise or unmix.", "cell": "Number 1 of 6. One cell's values scatter about the glass's.", "atoms_in_the_cell": {"Ge": 6, "La": 11, "O": 65, "Ta": 9, "Ti": 7}, "structure": {"method": "A learned potential's quench, last relaxed in r²SCAN+rVV10 by our DFT code.", "cubic_cell_side_angstrom": 11.099, "positions_angstrom": {"Ge": [[5.96, 4.86, 6.17], [0.4, 2.6, 5.52], [3.17, 9.82, 6.64], [2.74, 1.22, 4.06], [7.72, 9.41, 5.19], [9.77, 5.56, 1.19]], "La": [[4.42, 9.4, 0.05], [2.67, 4.98, 9.92], [0.66, 10.19, 1.42], [5.78, 3.15, 3.35], [0.52, 3.02, 2.23], [4.59, 7.4, 3.96], [9.47, 7.62, 7.68], [3.55, 2.26, 7.55], [7.78, 8.02, 1.09], [8.94, 5.39, 4.62], [6.12, 2.38, 10.51]], "O": [[7.73, 9.96, 9.18], [4.82, 1.21, 1.6], [0.23, 5.52, 2.04], [9.71, 3.8, 0.87], [4.9, 3.95, 1.23], [6.48, 10.1, 1.31], [6.87, 0.95, 3.69], [10.9, 9.25, 3.45], [4.27, 11.07, 7.2], [8.32, 7.81, 5.59], [5.29, 8.89, 8.43], [8.0, 0.96, 10.89], [9.11, 2.39, 8.73], [5.0, 5.32, 9.77], [8.81, 6.3, 2.46], [7.17, 3.91, 9.05], [2.14, 4.25, 7.61], [2.2, 4.0, 0.94], [7.27, 2.71, 1.48], [5.27, 0.07, 9.89], [1.64, 10.57, 5.98], [10.59, 9.5, 6.48], [1.32, 1.02, 8.3], [8.17, 3.26, 3.96], [8.96, 10.52, 4.59], [1.25, 6.77, 10.94], [5.28, 6.18, 7.1], [2.9, 5.92, 3.38], [1.95, 1.21, 0.97], [3.69, 2.61, 10.15], [0.48, 3.7, 9.51], [11.05, 8.92, 9.02], [9.64, 1.39, 2.51], [9.57, 9.68, 0.35], [10.58, 5.86, 6.29], [6.99, 10.15, 6.57], [10.52, 1.22, 5.07], [8.21, 1.76, 6.1], [1.31, 0.33, 3.51], [6.11, 5.4, 4.5], [2.22, 9.38, 8.09], [3.75, 8.56, 5.7], [2.07, 9.44, 10.79], [10.14, 0.08, 8.57], [3.43, 7.35, 9.29], [6.37, 1.54, 8.09], [5.86, 7.59, 10.72], [10.89, 3.03, 7.07], [7.21, 5.29, 0.22], [2.97, 2.64, 3.02], [2.11, 2.11, 5.52], [1.79, 8.18, 2.14], [4.19, 9.54, 2.49], [7.4, 6.79, 8.76], [3.62, 6.41, 0.76], [9.67, 5.28, 8.63], [7.63, 4.43, 6.56], [0.01, 3.81, 4.36], [1.0, 6.54, 8.39], [9.41, 6.54, 10.9], [5.95, 6.78, 2.09], [6.47, 9.29, 3.94], [5.04, 3.38, 6.13], [10.54, 1.29, 10.87], [4.3, 0.58, 4.28]], "Ta": [[5.36, 6.99, 8.86], [10.91, 1.98, 9.13], [0.29, 4.92, 7.72], [5.59, 10.74, 2.82], [1.62, 8.03, 9.59], [11.02, 10.41, 4.8], [3.35, 2.41, 0.96], [2.01, 6.42, 1.84], [6.11, 10.62, 8.24]], "Ti": [[9.07, 10.78, 10.13], [8.52, 1.52, 4.31], [8.09, 5.35, 9.67], [5.44, 5.75, 0.71], [0.54, 10.34, 7.83], [8.84, 2.08, 1.05], [7.75, 2.71, 7.55]]}}, "density": {"method": "The volume that VASP's r²SCAN+rVV10 gave after the learned potential's quench.", "known_error": "It was 4% from the measured density (root mean square) in 45 oxide glasses and dense films.", "g_per_cm3": 6.03}, "thermal_conductivity": {"method": "Calculated by the harmonic theory of Allen and Feldman, in r²SCAN+rVV10 without spin, by our plane-wave PAW DFT code. That relaxed the cell's atoms again at its volume, to 0.003 eV/Å, and found its force constants by perturbation theory, at 500 eV and Γ. They were interpolated to 4×4×4 wavevectors, with the long-ranged forces of the Born charges. A mode's diffusivity sums its couplings to the others by the heat flux, and we gave that sum's delta function a Gaussian's standard deviation of 1.1 meV, which is four spacings of the lower half of the modes. The modes have Bose–Einstein statistics, and the structure is frozen at every temperature. Anharmonicity, the long free paths of sound waves, any electrons' heat and a film's interfaces are left out.", "known_error": "It usually reads low, and it failed its check on films. For about 55 bulk oxide glasses at room temperature, it gave a median 0.8 of the measured value, and 0.65 to 1.1 for eight in ten. About a quarter of those were measured as diffusivities, which we multiplied by our own heat capacities. For 19 oxide and nitride films the median was 0.8 too, but that range was 0.5 to 1.6, and it predicted the changes between one laboratory's films no better than assuming none. In–Zn and In–Ga–Zn oxides read 0.45 to 0.75, and no oxide of Hf or Zr could be checked. Other temperatures are nearly unchecked, and the cold values can be much lower still, as Si₃N₄'s was at 100 K.", "cautions": ["Some of these results are doubtful; see the notes after them."], "at_300_k_w_per_m_k": 0.711, "along_x_y_and_z_at_300_k_w_per_m_k": [0.755, 0.674, 0.703], "by_temperature_w_per_m_k": {"100 K": 0.376, "150 K": 0.507, "200 K": 0.599, "250 K": 0.664, "300 K": 0.711, "400 K": 0.77, "500 K": 0.804, "600 K": 0.824}, "notes_on_the_results": {"cautions": ["In this cell, some interpolated modes away from Γ are imaginary, and are left out."]}}, "dielectric_response": {"method": "Perturbation theory in r²SCAN+rVV10 by our DFT code, on a shifted 2×2×2 mesh, with the ions' part from the harmonic modes at Γ. One soft mode can dominate that part in a cell.", "known_error": "These weren't themselves checked against measurements. In 356 oxide cells both constants were a median 2% above those of a method in VASP, whose static constant erred by about 25% against measured oxides. That one was 1.6 to 1.8 times too high for five of nine films with much La or Zr, and only 0.4 to 0.6 of the four highest measured constants, those of Nb₂O₅, SrTa₂O₆, LaLuO₃ and a bismuth borate.", "electronic_dielectric_constant": 4.19, "static_dielectric_constant": 24.4, "mean_born_charges_e": {"Ge": 3.62, "La": 4.3, "O": -2.41, "Ta": 6.05, "Ti": 4.71}}, "run_times": ["r²SCAN+rVV10 relaxation, perturbation theory with a field and Allen–Feldman sums in our DFT code (98 atoms): 601 s on 16 vCPUs (AMD EPYC)."]}